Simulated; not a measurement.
{"formula": "InSnO2", "space_group": "R-3m", "property": "plasma frequency and Fermi velocity", "method": {"name": "r²SCAN", "program": "The DFT code and BoltzTraP2 26.3.1", "known_error": "In our tests on 28 metals, its plasma frequencies missed the measured ones by 13% in the median and were mostly too high, most of all in the magnets Fe and FeSn, at 1.7 and 2.6 times the measured."}, "notes": ["BoltzTraP2 interpolated the bands from 319 irreducible k-points. The sums over the Fermi surface are at 300 K, without spin–orbit coupling. The plasma frequency is Drude's, unscreened. All electrons are taken to have one mean free path λ, which isn't calculated. Correlations that make electrons heavier are left out."], "structure": {"cell": {"a": 3.279, "c": 20.344}, "sites": [["In", "3a", 0, 0, 0], ["Sn", "3b", 0, 0, 0.5], ["O", "6c", 0, 0, 0.3873]], "relaxed_in": "r²SCAN", "starting_structure": "a calculated one from the Alexandria database"}, "values": {"plasma_frequency_eV": 5.79, "rms_fermi_velocity_1e5_m_per_s": 13.1, "resistivity_times_mean_free_path_1e-16_ohm_m2": 19.5, "lowest_plasma_frequency_eV": 1.73, "highest_plasma_frequency_eV": 6.99, "resistivity_times_mean_free_path_along_best_axis_1e-16_ohm_m2": 13.5, "resistivity_times_mean_free_path_along_worst_axis_1e-16_ohm_m2": 166}, "ground_state": {"method": "r²SCAN", "program": "dft", "energy_above_hull_meV_per_atom": 107, "magnetic_order": "none"}, "notes_on_the_results": {"notes": ["The plasma frequency is 6.99 eV in the ab plane and 1.73 along c, with a root mean square of 5.79. On their own k-mesh, these sums have 0.12 states per eV and atom at the Fermi level.", "The resistivity times λ is 13.5 × 10⁻¹⁶ Ω m² in the ab plane and 166 along c, with a harmonic mean of 19.5."]}, "run_times": {"this_property": ["r²SCAN single point with band energies, 3 runs (4 atoms, 722 k-points): from 5 s (bands at 144 k-points) to 6 s (bands at 320 k-points) on 4 vCPUs, summing to 17 s.", "BoltzTraP2, band interpolation and Boltzmann transport, 2 runs (4 atoms, 2 bands): 5 s (144 irreducible k-points) and 5 s (319 irreducible k-points) on 4 vCPUs (AMD EPYC).", "Together these used 1.8 vCPU-minutes."]}}